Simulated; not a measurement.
{"formula": "Bi12TiO20", "space_group": "I23", "property": "an insulator's quasiparticle gap, as photoemission measures it", "method": {"name": "a repeat of G₀W₀, starting from the crystal as relaxed in r²SCAN", "program": "VASP 6.6.1", "settings": {"start": "r²SCAN"}, "as_run": ["G₀W₀ was repeated only on a coarser k-mesh and with the smaller bases, with no estimate of the repeat's own error. The corrections for finer meshes and for the largest basis are our DFT code's in both results, and are unchecked."], "by_quantity": ["band gap, least direct gap: G₀W₀ from r²SCAN"], "the_first_calculation_in_general": "One step of many-body perturbation theory corrects a starting functional's band edges for screened exchange and correlation. Excitons, phonons and spin–orbit coupling, which usually lower absorption edges, are left out. Started from r²SCAN it averaged 0.1 eV above 24 simple solids' measured gaps, and started from HSE06 0.3, scattering by 0.2. From r²SCAN, shallow filled d levels left gaps too narrow, by 1.4 eV in CuCl and 0.5 in ZnO, probably partly because our basis is incomplete. Our DFT code calculates the quasiparticle levels. Our own scripts extrapolate them in plane waves and k-points, interpolate the corrections onto the crystal's denser bands, and for heavy atoms may estimate spin–orbit coupling from its effect in r²SCAN."}, "notes": ["VASP repeated G₀W₀ from r²SCAN on the ground state's structure, with its own PAW files, on 1 k-point. A band edge lies off that mesh, so the two codes are taken to differ there as they do on it. VASP also repeated the runs that extrapolate the basis, up to a cutoff of 165 eV in the screening, on a coarse mesh. The corrections for finer meshes and higher cutoffs are our DFT code's."], "caution": "Some of these results are doubtful; see the notes after them.", "structure": {"cell": {"a": 10.217}, "sites": [["Bi", "24f", 0.0159, 0.1769, 0.3189], ["Ti", "2a", 0, 0, 0], ["O", "8c", 0.1932, 0.1932, 0.1932], ["O", "8c", 0.3967, 0.3967, 0.3967], ["O", "24f", 0.0125, 0.3667, 0.7478]], "relaxed_in": "r²SCAN", "starting_structure": "a calculated one from the Materials Project"}, "values": {"band_gap_by_G₀W₀_from_r²SCAN_in_eV": 3.75, "least_direct_gap_by_G₀W₀_from_r²SCAN_in_eV": 4.16, "excess_of_the_least_direct_gap_over_the_band_gap_by_G₀W₀_from_r²SCAN_in_eV": 0.41}, "notes_on_the_results": {"notes": ["Band gap by G₀W₀: 3.75 eV with VASP's runs in place of those of our DFT code, against 3.72 from our DFT code alone. The least direct gap is 4.16 eV, against 4.13.", "G₀W₀ was repeated only on a coarser k-mesh and with the smaller bases, with no estimate of the repeat's own error. The corrections for finer meshes and for the largest basis are our DFT code's in both results, and are unchecked."]}, "run_times": {"this_calculation": ["VASP, G₀W₀@r²SCAN quasiparticle energies with their ground state (33 atoms, 1 k-point, 1,408 bands, 100 eV screening cutoff): 11 min on 16 vCPUs (AMD EPYC).", "VASP, G₀W₀@r²SCAN quasiparticle energies with their ground state, 2 runs (33 atoms, 1 k-point): 13 min (1,500 bands, 105 eV screening cutoff) and 20 min (2,760 bands, 165 eV screening cutoff) on 60 vCPUs (AMD EPYC).", "Together these used 37 vCPU-hours."]}}